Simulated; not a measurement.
{"formula": "Ni21Si2B6", "space_group": "Fm-3m", "property": "magnetic ground state among collinear orders", "method": {"name": "r²SCAN", "program": "dft", "known_error": "On metals of V to Ni other than oxides and halides in our tests, it told rightly whether a magnet has a net moment or is an antiferromagnet in 82 of 96, made strong magnets' net moments 14% too large on average, and gave moments to 13 of 22 that have no magnetic order. Its competing phases and elements may have used any of our builds. Put on one zero, their energies agreed within 0.13 meV per atom in nine of ten, but about one magnetic run in fifty ended in another state."}, "notes": ["The moments are spins alone, and a site's is that within a sphere whose radius is about 0.4 of its atom's shortest bond.", "A label such as Ni1 counts that element's sites, in the structure's order.", "Moments that are too large can reverse the polarisation's sign, as they do in iron.", "In our tests r²SCAN made most magnetic metals' net moments too large, a few by over half. A weak moment can be several times too large, and even a large one may not be real."], "caution": "Some of these results are doubtful; see the notes after them.", "values": {"magnetic_order": "ferromagnetic", "kind_of_order_is_decided_in_this_method": true, "net_moment_μB_per_formula_unit": 1.29, "magnetisation_T": 0.055, "site_moments_μB": {"Ni1": 0.56, "Ni3": 0.07}, "spin_polarisation_at_fermi_level_percent": -16, "list_of_orders": [{"order": "parallel spins", "energy_meV_per_magnetic_atom": 0}, {"order": "spins opposed in 1/3 of the Ni1–Ni1 pairs at 7.30 Å", "energy_meV_per_magnetic_atom": 10.9}, {"order": "spins opposed in 2/3 of the Ni1–Ni1 pairs at 7.30 Å (0.4 μB on Ni)", "energy_meV_per_magnetic_atom": 17.5}, {"order": "spins opposed in half of the Ni1–Ni1 pairs at 7.30 Å (0.4 μB on Ni)", "energy_meV_per_magnetic_atom": 17.6}]}, "structure": {"cell": {"a": 10.318}, "sites": [["Ni", "4a", 0, 0, 0], ["Ni", "32f", 0.3792, 0.3792, 0.3792], ["Ni", "48h", 0, 0.1688, 0.1688], ["Si", "8c", 0.25, 0.25, 0.25], ["B", "24e", 0.2737, 0, 0]], "relaxed_in": "r²SCAN", "starting_structure": "a calculated one from the Alexandria database"}, "ground_state": {"method": "r²SCAN", "program": "dft", "energy_above_hull_meV_per_atom": 12}, "notes_on_the_results": {"notes": ["By their coarse meshes of k-points, the list's energies can be several meV off.", "The polarisation is averaged over about 0.1 eV, and is negative since it favours the minority spin.", "This is the lowest state found from five collinear starts. The list's distances and energies, per magnetic atom, are from rougher runs with fewer k-points, on the structure relaxed from parallel spins. With the full k-points, and relaxed only where that promised a gain, the best other state of short period (spins opposed in 2/3 of the pairs at 7.30 Å) lies 16.7 meV per magnetic atom higher. An order that turns over less often, as with two layers up and two down, or unevenly, as with one spin in four, lies closer to parallel spins, at +9.7 meV per magnetic atom with the full k-points, but isn't counted as the best other state. The list leaves out the state without moments, which lies at +26. The atoms that count as magnetic here are 5% of the Ni."]}}